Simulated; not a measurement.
{"series": "A film of tetragonal (P4mm) PbZr₀.₅Ti₀.₅O₃ (001), 17 cation planes thick, at the polar bulk's lattice, between TiN(001) electrodes", "what_changes": "the film's endings", "about": "These values are gathered from the members' own records, and the series may have further members that aren't given here. A pair of members is compared in the methods that have both. The methods disagree on it if two put it in opposite orders, each by more than any stated margin, and it's otherwise too close to tell if one is within that margin. Signs are counted likewise. A percentage is null where the mean size is within the margin. Agreement between methods doesn't show that they're right.", "quantities": [{"quantity": "the electron barrier at the top electrode, with the polarisation pointing towards it, with HSE06's band edges, in eV", "methods_and_checks": ["Each is a shorted, periodic stack at 0 K, relaxed in r²SCAN+rVV10 in VASP from one domain, with interfaces that the learned potential PET-MAD proposed. The other methods are single points on that structure. The electrodes are strained onto the film, by amounts and in cells that can differ between members. An alloy is one ordered arrangement. A stack with an electrode of pure Fe, Co or Ni has collinear spin, and any other has no spin, even if it's magnetic. A barrier is the distance from the Fermi level to the film's band edge, extrapolated to its outermost cations along the straight line of the electrostatic potential at its middle's atoms, whose slope is the field. In a polar (001) fluorite that line is fitted with a tail from each face, which falls to 31% a plane, so its field is the one that the middle would have without the faces' distortions. The values with HSE06's edges are r²SCAN+rVV10's, moved by HSE06's shift of the edge in the film's bulk, so for one bulk their changes are r²SCAN+rVV10's own. These ideal interfaces miss our marks against measured ones, which are rough, oxidised and full of defects. Our 52 barriers with HSE06's edges are a mean of 0.6 eV (28%) off, counting three that we couldn't calculate as wholly wrong, and their changes between electrodes 0.47 eV (94%), with 71% of signs right. In GaN the Fermi level always came out too near the valence band, by up to 1.2 eV. In our own tests, HSE06 in the whole stack differed from its edges alone by a mean of 0.15 eV, and by up to 0.7 (25%). An electrode twice as thick moved two stacks' barriers by up to 0.07 eV (3%), and Quantum ESPRESSO matched VASP's PBEsol barriers to a mean of 0.01 eV (under 1%). Faces of nearly the same energy can have very different barriers, and the search can miss a lower one. Between HfO₂, Hf₀.₅Zr₀.₅O₂ and ZrO₂ on one electrode, beyond the usual shift between those films, 30% of the barriers differed by over 0.25 eV (14% of their mean), and the worst by 2.5 eV, which can reverse the change on switching. So such a difference may come from the face that was found, and not from the film or electrode."], "members": [{"member": "ending in (Zr,Ti)O₂", "note": "It has doubts on the k-mesh and spin. ", "HSE06's edges on r²SCAN+rVV10's line-up": -0.04}, {"member": "ending in PbO", "note": "Symmetry holds its faces, which may be at a saddle point. It has doubts on spin, carriers that may spill into the film in r²SCAN+rVV10 and a barrier that electrons in the film probably pin.", "HSE06's edges on r²SCAN+rVV10's line-up": 0.95}]}, {"quantity": "the electron barrier at the top electrode, with the polarisation pointing towards it, in eV", "methods_and_checks": ["Each is a shorted, periodic stack at 0 K, relaxed in r²SCAN+rVV10 in VASP from one domain, with interfaces that the learned potential PET-MAD proposed. The other methods are single points on that structure. The electrodes are strained onto the film, by amounts and in cells that can differ between members. An alloy is one ordered arrangement. A stack with an electrode of pure Fe, Co or Ni has collinear spin, and any other has no spin, even if it's magnetic. A barrier is the distance from the Fermi level to the film's band edge, extrapolated to its outermost cations along the straight line of the electrostatic potential at its middle's atoms, whose slope is the field. In a polar (001) fluorite that line is fitted with a tail from each face, which falls to 31% a plane, so its field is the one that the middle would have without the faces' distortions. These ideal interfaces miss our marks against measured ones, which are rough, oxidised and full of defects. Our 52 barriers with HSE06's edges are a mean of 0.6 eV (28%) off, counting three that we couldn't calculate as wholly wrong, and their changes between electrodes 0.47 eV (94%), with 71% of signs right. In GaN the Fermi level always came out too near the valence band, by up to 1.2 eV. In our own tests, HSE06 in the whole stack differed from its edges alone by a mean of 0.15 eV, and by up to 0.7 (25%). An electrode twice as thick moved two stacks' barriers by up to 0.07 eV (3%), and Quantum ESPRESSO matched VASP's PBEsol barriers to a mean of 0.01 eV (under 1%). Faces of nearly the same energy can have very different barriers, and the search can miss a lower one. Between HfO₂, Hf₀.₅Zr₀.₅O₂ and ZrO₂ on one electrode, beyond the usual shift between those films, 30% of the barriers differed by over 0.25 eV (14% of their mean), and the worst by 2.5 eV, which can reverse the change on switching. So such a difference may come from the face that was found, and not from the film or electrode."], "members": [{"member": "ending in (Zr,Ti)O₂", "note": "It has doubts on the k-mesh and spin. ", "r²SCAN+rVV10": -0.34, "PBEsol": -0.35, "LDA": -0.35, "RPBE": -0.34, "TASK": -0.36}, {"member": "ending in PbO", "note": "Symmetry holds its faces, which may be at a saddle point. It has doubts on spin, carriers that may spill into the film in r²SCAN+rVV10 and a barrier that electrons in the film probably pin.", "r²SCAN+rVV10": 0.65, "PBEsol": 0.46, "RPBE": 0.45, "TASK": 0.81}]}, {"quantity": "the electron barrier at the top electrode, with the polarisation pointing away from it, with HSE06's band edges, in eV", "methods_and_checks": ["Each is a shorted, periodic stack at 0 K, relaxed in r²SCAN+rVV10 in VASP from one domain, with interfaces that the learned potential PET-MAD proposed. The other methods are single points on that structure. The electrodes are strained onto the film, by amounts and in cells that can differ between members. An alloy is one ordered arrangement. A stack with an electrode of pure Fe, Co or Ni has collinear spin, and any other has no spin, even if it's magnetic. A barrier is the distance from the Fermi level to the film's band edge, extrapolated to its outermost cations along the straight line of the electrostatic potential at its middle's atoms, whose slope is the field. In a polar (001) fluorite that line is fitted with a tail from each face, which falls to 31% a plane, so its field is the one that the middle would have without the faces' distortions. The values with HSE06's edges are r²SCAN+rVV10's, moved by HSE06's shift of the edge in the film's bulk, so for one bulk their changes are r²SCAN+rVV10's own. These ideal interfaces miss our marks against measured ones, which are rough, oxidised and full of defects. Our 52 barriers with HSE06's edges are a mean of 0.6 eV (28%) off, counting three that we couldn't calculate as wholly wrong, and their changes between electrodes 0.47 eV (94%), with 71% of signs right. In GaN the Fermi level always came out too near the valence band, by up to 1.2 eV. In our own tests, HSE06 in the whole stack differed from its edges alone by a mean of 0.15 eV, and by up to 0.7 (25%). An electrode twice as thick moved two stacks' barriers by up to 0.07 eV (3%), and Quantum ESPRESSO matched VASP's PBEsol barriers to a mean of 0.01 eV (under 1%). Faces of nearly the same energy can have very different barriers, and the search can miss a lower one. Between HfO₂, Hf₀.₅Zr₀.₅O₂ and ZrO₂ on one electrode, beyond the usual shift between those films, 30% of the barriers differed by over 0.25 eV (14% of their mean), and the worst by 2.5 eV, which can reverse the change on switching. So such a difference may come from the face that was found, and not from the film or electrode."], "members": [{"member": "ending in (Zr,Ti)O₂", "note": "It has doubts on the k-mesh and spin. ", "HSE06's edges on r²SCAN+rVV10's line-up": 0.57}, {"member": "ending in PbO", "note": "Symmetry holds its faces, which may be at a saddle point. It has doubts on spin, carriers that may spill into the film in r²SCAN+rVV10 and a barrier that electrons in the film probably pin.", "HSE06's edges on r²SCAN+rVV10's line-up": 0.34}]}, {"quantity": "the electron barrier at the top electrode, with the polarisation pointing away from it, in eV", "methods_and_checks": ["Each is a shorted, periodic stack at 0 K, relaxed in r²SCAN+rVV10 in VASP from one domain, with interfaces that the learned potential PET-MAD proposed. The other methods are single points on that structure. The electrodes are strained onto the film, by amounts and in cells that can differ between members. An alloy is one ordered arrangement. A stack with an electrode of pure Fe, Co or Ni has collinear spin, and any other has no spin, even if it's magnetic. A barrier is the distance from the Fermi level to the film's band edge, extrapolated to its outermost cations along the straight line of the electrostatic potential at its middle's atoms, whose slope is the field. In a polar (001) fluorite that line is fitted with a tail from each face, which falls to 31% a plane, so its field is the one that the middle would have without the faces' distortions. These ideal interfaces miss our marks against measured ones, which are rough, oxidised and full of defects. Our 52 barriers with HSE06's edges are a mean of 0.6 eV (28%) off, counting three that we couldn't calculate as wholly wrong, and their changes between electrodes 0.47 eV (94%), with 71% of signs right. In GaN the Fermi level always came out too near the valence band, by up to 1.2 eV. In our own tests, HSE06 in the whole stack differed from its edges alone by a mean of 0.15 eV, and by up to 0.7 (25%). An electrode twice as thick moved two stacks' barriers by up to 0.07 eV (3%), and Quantum ESPRESSO matched VASP's PBEsol barriers to a mean of 0.01 eV (under 1%). Faces of nearly the same energy can have very different barriers, and the search can miss a lower one. Between HfO₂, Hf₀.₅Zr₀.₅O₂ and ZrO₂ on one electrode, beyond the usual shift between those films, 30% of the barriers differed by over 0.25 eV (14% of their mean), and the worst by 2.5 eV, which can reverse the change on switching. So such a difference may come from the face that was found, and not from the film or electrode."], "members": [{"member": "ending in (Zr,Ti)O₂", "note": "It has doubts on the k-mesh and spin. ", "r²SCAN+rVV10": 0.27, "PBEsol": 0.21, "LDA": 0.2, "RPBE": 0.23, "TASK": 0.37}, {"member": "ending in PbO", "note": "Symmetry holds its faces, which may be at a saddle point. It has doubts on spin, carriers that may spill into the film in r²SCAN+rVV10 and a barrier that electrons in the film probably pin.", "r²SCAN+rVV10": 0.04, "PBEsol": 0.02, "LDA": 0.0, "RPBE": 0.02, "TASK": 0.01}], "agreement": {"margin": 0.05, "all methods": {"on_each_member's_sign": {"agree": 1, "disagree": 0, "too_close_to_tell": 1}, "on_each_pair's_order": {"agree": 1, "disagree": 0}}, "PBEsol against r²SCAN+rVV10": {"on_each_member's_sign": {"agree": 1, "disagree": 0, "too_close_to_tell": 1}, "on_each_pair's_order": {"agree": 1, "disagree": 0}, "mean_difference": -0.04, "mean_absolute_difference_as_percent_of_the_mean_size": 25.8, "mean_absolute_difference_in_changes_between_members_as_percent_of_their_mean_size": 17.4}, "LDA against r²SCAN+rVV10": {"on_each_member's_sign": {"agree": 1, "disagree": 0, "too_close_to_tell": 1}, "on_each_pair's_order": {"agree": 1, "disagree": 0}, "mean_difference": -0.055, "mean_absolute_difference_as_percent_of_the_mean_size": 35.5, "mean_absolute_difference_in_changes_between_members_as_percent_of_their_mean_size": 13.0}, "RPBE against r²SCAN+rVV10": {"on_each_member's_sign": {"agree": 1, "disagree": 0, "too_close_to_tell": 1}, "on_each_pair's_order": {"agree": 1, "disagree": 0}, "mean_absolute_difference_as_percent_of_the_mean_size": 19.4, "mean_absolute_difference_in_changes_between_members_as_percent_of_their_mean_size": 8.7}, "TASK against r²SCAN+rVV10": {"on_each_member's_sign": {"agree": 1, "disagree": 0, "too_close_to_tell": 1}, "on_each_pair's_order": {"agree": 1, "disagree": 0}, "mean_absolute_difference_as_percent_of_the_mean_size": 41.9, "mean_absolute_difference_in_changes_between_members_as_percent_of_their_mean_size": 56.5}}}, {"quantity": "the upward polarisation in the film's middle, as a share of the bulk's at the same strain, after relaxing from the upward state", "methods_and_checks": ["Each is a shorted, periodic stack at 0 K, relaxed in r²SCAN+rVV10 in VASP from one domain, with interfaces that the learned potential PET-MAD proposed. The other methods are single points on that structure. The electrodes are strained onto the film, by amounts and in cells that can differ between members. An alloy is one ordered arrangement. A stack with an electrode of pure Fe, Co or Ni has collinear spin, and any other has no spin, even if it's magnetic. The barriers' changes on switching also miss our mark. Eight are a mean of 0.7 eV (130%) from measured ones, which is worse than guessing no change. SrRuO₃'s screening length on BaTiO₃ is 2.1 and 3.4 times two measured ones. An electrode twice as thick moved two stacks' changes by 0.05 eV (14 and 10%). Faces of nearly the same energy can have very different barriers, and the search can miss a lower one. Between HfO₂, Hf₀.₅Zr₀.₅O₂ and ZrO₂ on one electrode, beyond the usual shift between those films, 30% of the barriers differed by over 0.25 eV (14% of their mean), and the worst by 2.5 eV, which can reverse the change on switching. So such a difference may come from the face that was found, and not from the film or electrode."], "members": [{"member": "ending in (Zr,Ti)O₂", "note": "It has doubts on the k-mesh and spin. ", "r²SCAN+rVV10": 0.94}, {"member": "ending in PbO", "note": "Symmetry holds its faces, which may be at a saddle point. It has doubts on spin, carriers that may spill into the film in r²SCAN+rVV10 and a barrier that electrons in the film probably pin.", "r²SCAN+rVV10": 1.05}]}, {"quantity": "the top electrode's electron barrier with the polarisation pointing away from it, less that with it pointing towards it, in eV", "methods_and_checks": ["Each is a shorted, periodic stack at 0 K, relaxed in r²SCAN+rVV10 in VASP from one domain, with interfaces that the learned potential PET-MAD proposed. The other methods are single points on that structure. The electrodes are strained onto the film, by amounts and in cells that can differ between members. An alloy is one ordered arrangement. A stack with an electrode of pure Fe, Co or Ni has collinear spin, and any other has no spin, even if it's magnetic. A barrier is the distance from the Fermi level to the film's band edge, extrapolated to its outermost cations along the straight line of the electrostatic potential at its middle's atoms, whose slope is the field. In a polar (001) fluorite that line is fitted with a tail from each face, which falls to 31% a plane, so its field is the one that the middle would have without the faces' distortions. A cubic electrode on a perovskite starts from one registry in both polarities, and otherwise each polarity has its own lowest interfaces. A change in their bonding can outweigh the imperfect screening, and reverse the sign. The barriers' changes on switching also miss our mark. Eight are a mean of 0.7 eV (130%) from measured ones, which is worse than guessing no change. SrRuO₃'s screening length on BaTiO₃ is 2.1 and 3.4 times two measured ones. An electrode twice as thick moved two stacks' changes by 0.05 eV (14 and 10%). Faces of nearly the same energy can have very different barriers, and the search can miss a lower one. Between HfO₂, Hf₀.₅Zr₀.₅O₂ and ZrO₂ on one electrode, beyond the usual shift between those films, 30% of the barriers differed by over 0.25 eV (14% of their mean), and the worst by 2.5 eV, which can reverse the change on switching. So such a difference may come from the face that was found, and not from the film or electrode."], "members": [{"member": "ending in (Zr,Ti)O₂", "note": "It has doubts on the k-mesh and spin. "}, {"member": "ending in PbO", "note": "Symmetry holds its faces, which may be at a saddle point. It has doubts on spin, carriers that may spill into the film in r²SCAN+rVV10 and a barrier that electrons in the film probably pin."}]}, {"quantity": "the top electrode's effective screening length, in Å", "methods_and_checks": ["Each is a shorted, periodic stack at 0 K, relaxed in r²SCAN+rVV10 in VASP from one domain, with interfaces that the learned potential PET-MAD proposed. The other methods are single points on that structure. The electrodes are strained onto the film, by amounts and in cells that can differ between members. An alloy is one ordered arrangement. A stack with an electrode of pure Fe, Co or Ni has collinear spin, and any other has no spin, even if it's magnetic. A barrier is the distance from the Fermi level to the film's band edge, extrapolated to its outermost cations along the straight line of the electrostatic potential at its middle's atoms, whose slope is the field. In a polar (001) fluorite that line is fitted with a tail from each face, which falls to 31% a plane, so its field is the one that the middle would have without the faces' distortions. The effective screening length is ε₀ times the barrier's change on switching, over the displacement field's. A cubic electrode on a perovskite starts from one registry in both polarities, and otherwise each polarity has its own lowest interfaces. A change in their bonding can outweigh the imperfect screening, and reverse the sign. The barriers' changes on switching also miss our mark. Eight are a mean of 0.7 eV (130%) from measured ones, which is worse than guessing no change. SrRuO₃'s screening length on BaTiO₃ is 2.1 and 3.4 times two measured ones. An electrode twice as thick moved two stacks' changes by 0.05 eV (14 and 10%). Faces of nearly the same energy can have very different barriers, and the search can miss a lower one. Between HfO₂, Hf₀.₅Zr₀.₅O₂ and ZrO₂ on one electrode, beyond the usual shift between those films, 30% of the barriers differed by over 0.25 eV (14% of their mean), and the worst by 2.5 eV, which can reverse the change on switching. So such a difference may come from the face that was found, and not from the film or electrode."], "members": [{"member": "ending in (Zr,Ti)O₂", "note": "It has doubts on the k-mesh and spin. "}, {"member": "ending in PbO", "note": "Symmetry holds its faces, which may be at a saddle point. It has doubts on spin, carriers that may spill into the film in r²SCAN+rVV10 and a barrier that electrons in the film probably pin."}]}, {"quantity": "the field along the polarisation, in MV/cm", "methods_and_checks": ["Each is a shorted, periodic stack at 0 K, relaxed in r²SCAN+rVV10 in VASP from one domain, with interfaces that the learned potential PET-MAD proposed. The other methods are single points on that structure. The electrodes are strained onto the film, by amounts and in cells that can differ between members. An alloy is one ordered arrangement. A stack with an electrode of pure Fe, Co or Ni has collinear spin, and any other has no spin, even if it's magnetic. A barrier is the distance from the Fermi level to the film's band edge, extrapolated to its outermost cations along the straight line of the electrostatic potential at its middle's atoms, whose slope is the field. In a polar (001) fluorite that line is fitted with a tail from each face, which falls to 31% a plane, so its field is the one that the middle would have without the faces' distortions. A cubic electrode on a perovskite starts from one registry in both polarities, and otherwise each polarity has its own lowest interfaces. A change in their bonding can outweigh the imperfect screening, and reverse the sign. The barriers' changes on switching also miss our mark. Eight are a mean of 0.7 eV (130%) from measured ones, which is worse than guessing no change. SrRuO₃'s screening length on BaTiO₃ is 2.1 and 3.4 times two measured ones. An electrode twice as thick moved two stacks' changes by 0.05 eV (14 and 10%). Faces of nearly the same energy can have very different barriers, and the search can miss a lower one. Between HfO₂, Hf₀.₅Zr₀.₅O₂ and ZrO₂ on one electrode, beyond the usual shift between those films, 30% of the barriers differed by over 0.25 eV (14% of their mean), and the worst by 2.5 eV, which can reverse the change on switching. So such a difference may come from the face that was found, and not from the film or electrode."], "members": [{"member": "ending in (Zr,Ti)O₂", "note": "It has doubts on the k-mesh and spin. "}, {"member": "ending in PbO", "note": "Symmetry holds its faces, which may be at a saddle point. It has doubts on spin, carriers that may spill into the film in r²SCAN+rVV10 and a barrier that electrons in the film probably pin."}]}]}